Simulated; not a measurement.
{"formula": "BaMnPuO6", "space_group": "P-31c", "property": "magnetic ground state among collinear orders", "method": {"name": "r²SCAN+U (U = 1.7 eV on Mn and 1 eV on Pu)", "program": "dft", "known_error": "On oxides and halides with a U in our tests, it told rightly whether a magnet has a net moment or is an antiferromagnet in 158 of 184, missed measured ordered moments by 0.3 μB on average, and gave an order to 10 of 11 that really have none."}, "notes": ["The moments are spins alone, and a site's is that within a sphere whose radius is about 0.4 of its atom's shortest bond.", "The values with spin–orbit coupling rest on a further run, with no atom moved and the spins started along c. All the others leave it out. A small change in an actinide's spin doesn't show that the coupling matters little.", "The moments on plutonium are the spins alone, without the orbital moment, which opposes the spin and is usually as large or larger. The real moments on plutonium, and their order, may be quite different, or they may vanish.", "In our tests on oxides, the gap in r²SCAN with a U missed measured ones by 0.5 eV on average, and was about as often too wide as too narrow."], "caution": "Some of these results are doubtful; see the notes after them.", "structure": {"cell": {"a": 5.306, "c": 11.512}, "sites": [["Ba", "2b", 0, 0, 0], ["Mn", "2c", "1/3", "2/3", 0.25], ["Pu", "2d", "2/3", "1/3", 0.25], ["O", "12i", 0.0212, 0.3872, 0.1559]], "relaxed_in": "r²SCAN+U (U = 1.7 eV on Mn and 1 eV on Pu)", "starting_structure": "a calculated one from the Alexandria database"}, "values": {"magnetic_order": "ferromagnetic", "kind_of_order_is_decided_in_this_method": false, "net_moment_μB_per_formula_unit": 5.0, "magnetisation_T": 0.42, "site_moments_μB": {"Mn": 2.6, "Pu": 2.18, "O": [-0.07, -0.1, -0.13]}, "with_spin_orbit": {"sizes_of_spin_moments_μB": {"Mn": 2.6, "Pu": 2.0}, "net_spin_moment_μB_per_formula_unit": 4.89}, "without_it_on_the_same_k_points": {"sizes_of_spin_moments_μB": {"Mn": 2.6, "Pu": 2.18}, "net_spin_moment_μB_per_formula_unit": 5.0}, "list_of_orders": [{"order": "parallel spins", "energy_meV_per_magnetic_atom": 0}, {"order": "spins opposed in none of the Mn–Pu pairs at 3.06 Å, half at 5.76 Å and none at 6.14 Å", "energy_meV_per_magnetic_atom": 0.1}, {"order": "spins opposed in none of the Mn–Pu pairs at 3.06 Å, all at 5.76 Å and none at 6.14 Å", "energy_meV_per_magnetic_atom": 0.3}, {"order": "spins opposed in 1/3 of the Mn–Pu pairs at 3.06 Å, none at 5.76 Å and none at 6.14 Å", "energy_meV_per_magnetic_atom": 14.5}, {"order": "spins opposed in all of the Mn–Pu pairs at 3.06 Å, none at 5.76 Å and all at 6.14 Å", "energy_meV_per_magnetic_atom": 52}, {"order": "Mn opposed to Pu (spins opposed in all of the Mn–Pu pairs at 3.06 Å, all at 5.76 Å and all at 6.14 Å)", "energy_meV_per_magnetic_atom": 52}]}, "ground_state": {"method": "r²SCAN+U", "program": "dft", "energy_above_hull_meV_per_atom": 78}, "notes_on_the_results": {"notes": ["By their coarse meshes of k-points, the list's energies can be several meV off.", "The magnetic order is undecided, since the lowest states are too close to rank with confidence. One of them has opposed spins and no net moment, and the values are for another.", "This is the lowest state found from 24 collinear starts. The list's distances and energies, per Mn or Pu atom, are from rougher runs with fewer k-points, on the structure relaxed from parallel spins. With the full k-points, and relaxed only where that promised a gain, the best other state lies 0.1 meV per Mn or Pu atom higher. The list leaves out further states, from +14.5 up.", "An order of the f orbitals strains the crystal by up to 0.3% and shifts atoms by up to 0.05 Å, which is averaged out in the structure that is given. Before that averaging, Mn has 6 O (2 at 1.87, 2 at 1.91 and 2 at 1.96 Å); Pu has 6 O (2 at 2.02, 2 at 2.07 and 2 at 2.11 Å).", "The electrons with a U may settle in several states, and this is the lowest that a search found in this cell. The orbitals with a U have less symmetry than the starting structure, and the atoms were free to follow. A run that starts from free atoms' orbitals, with high parallel spins, ends instead in a metal. That lies 23 meV per atom above the lowest state that a search of the orbitals finds, with both on a starting guess that a learned potential had relaxed and DFT hadn't."]}}